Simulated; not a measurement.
{"formula": "YCuAl", "space_group": "P-62m", "property": "phonon-limited electrical resistivity", "method": {"name": "Harmonic phonons and their coupling to the electrons by linear response in r²SCAN, without spin–orbit coupling, and then the Boltzmann equation, whose result our own script scales to the converged plasma energy", "program": "dft", "known_error": "In our tests it gave 0.35 to 1.6 times the measured resistivities of 37 compounds, and typically 0.85 times."}, "notes": ["The mesh of phonons stands for a supercell 12 Å wide. The electrons' smearing of 0.4 eV, with which the phonons were calculated, can hide a weak charge-density wave. For the sums over the Fermi surface, the phonons and their coupling were interpolated onto a much denser mesh.", "The resistivity that is given without an axis is the inverse of the conductivity's mean over directions, the mean free path is a mean too, and the plasma energy a root mean square.", "In our tests on 20 superconductors, λ in r²SCAN was typically 1.5 times the value inferred from experiment."], "caution": "Some of these results are doubtful; see the notes after them.", "values": {"resistivity_300K_microohm_cm": 32, "resistivity_by_axis_300K_microohm_cm": {"a": 38, "c": 25}, "resistivity_rise_300K_percent_per_K": 0.36, "resistivity_77K_microohm_cm": 5.0, "resistivity_of_8nm_wire_along_best_of_three_axes_300K_microohm_cm": 32, "current_weighted_mean_free_path_300K_nm": 5.1, "drude_lifetime_300K_fs": 9.9, "electronic_thermal_conductivity_by_wiedemann_franz_300K_W_per_m_K": 23, "plasma_energy_eV": 3.9, "plasma_energy_by_axis_eV": {"a": 3.6, "c": 4.5}, "root_mean_square_fermi_speed_1e6_m_per_s": 0.42, "states_of_both_spins_at_fermi_level_per_eV_per_atom": 0.62, "electron_phonon_coupling_lambda": 0.42, "transport_electron_phonon_coupling": 0.44, "phonon_energy_below_which_half_of_the_transport_coupling_lies_meV": 16, "phonon_energy_below_which_half_of_the_resistivity_at_77K_lies_meV": 14}, "structure": {"cell": {"a": 7.034, "c": 3.995}, "sites": [["Y", "3f", 0.4147, 0, 0], ["Cu", "1a", 0, 0, 0], ["Cu", "2d", "1/3", "2/3", 0.5], ["Al", "3g", 0.7668, 0, 0.5]], "relaxed_in": "r²SCAN", "starting_structure": "a calculated one from the Materials Project"}, "ground_state": {"method": "r²SCAN", "program": "dft", "energy_above_hull_meV_per_atom": 0, "magnetic_order": "none"}, "notes_on_the_results": {"notes": ["In μΩ cm, the resistivity is 1207 times the transport coupling, λ_tr, over the square of the plasma energy in eV, times 0.95 for how fully 300 K excites the phonons, and times 0.99 for the rest: the current favours the states that scatter least, and the bands change within kT of the Fermi level. The rise with temperature and the value at 77 K are by Ziman's formula, which at 77 K lay 10 to 80% above the full Boltzmann equation in our tests.", "The wire is a square one along c, the best of three directions at right angles, whose walls scatter every electron diffusely. Wires in other directions may differ: in our two tests on cubic metals, they gave up to 7% more in NiAl, and about twice as much in ReO₃.", "The mean free path isn't scaled to the converged plasma energy, and its convergence with the mesh for the Fermi surface wasn't checked. With an eighth of the points on the mesh for the Fermi surface, the resistivity comes out within 1%, and the wire's differs by under 1%. The full mesh's density of states is within 3% of the converged one. The phonons' own mesh wasn't refined. At q = (0, 0, 0.5) and q = (0.5, 0, 0.5) in the reciprocal axes of the cell that is given, where a distortion would double the primitive cell, the phonons are merely interpolated, so an instability there could be missed.", "The remaining notes are on the crystal's structure and ground state.", "Learned potentials relaxed some other structures of this formula and put them higher, and DFT didn't calculate them, so one may still be lower."]}, "run_times": {"this_property": ["r²SCAN single point, 2 runs (9 atoms): 8 s (96 k-points) and 18 s (588 k-points) on 4 vCPUs (AMD EPYC).", "r²SCAN relaxation (9 atoms, 270 k-points, 5 steps): 29 s on 4 vCPUs (AMD EPYC).", "r²SCAN relaxation (9 atoms, 588 k-points, 5 steps): 11 s on 16 vCPUs (AMD EPYC).", "r²SCAN DFPT electron–phonon coupling with its ground state, Boltzmann resistivity and Eliashberg equations (9 atoms, 324 k-points, 12-point q-mesh, 6,144-point fine k- and q-mesh): 7.3 min on 60 vCPUs (Intel Xeon).", "Together these used 7.4 vCPU-hours."]}}